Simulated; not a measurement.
{"series": "NH3* + F* → NH2* + HF* on Mo(110)", "what_changes": "the layer that covers the face", "about": "These values are gathered from the members' own records, and the series may have further members that aren't given here. A pair of members is compared in the methods that have both. The methods disagree on it if two put it in opposite orders, each by more than any stated margin, and it's otherwise too close to tell if one is within that margin. Signs are counted likewise. A percentage is null where the mean size is within the margin. Agreement between methods doesn't show that they're right.", "quantities": [{"quantity": "the top above the reactants, in eV", "methods_and_checks": ["Plane-wave PAW DFT. rev-vdW-DF2 made the structures and vibrations, from starts that learned potentials proposed, and r²SCAN+rVV10, optB88-vdW and RPBE are single points on those structures. optB88-vdW is close kin to rev-vdW-DF2, so their agreement shows little. RPBE has no dispersion, so it binds large fragments too weakly, to the slab and to each other. A star marks what is adsorbed. Energies are electronic, with no zero-point energy unless they say so. PET-MAD ran with D3 dispersion. A covered cell keeps its whole layer, and no barrier to getting through that is counted. Against 15 barriers of small molecules on Ru, Rh, Ir and NiAl, derived from measurements (three are those of functionals that match molecular beams, one of them RPBE), the mean absolute error was 0.41 eV (46% of the mean size) in rev-vdW-DF2, 0.50 (55%) in r²SCAN+rVV10, 0.35 (39%) in optB88-vdW and 0.16 (18%) in RPBE. On average rev-vdW-DF2 put the 7 from the gas 0.56 eV (77%) too low, the 5 splittings on the surface 0.29 eV (31%) too low and the 3 recombinations 0.28 eV (22%) too high. In rev-vdW-DF2, 29 differences between them of over 0.2 eV (0.87 on average) were 58% off, and 86% had the right sign. So rev-vdW-DF2 missed our pass mark (0.2 eV and 25%, with differences under 50% off and 85% right in sign). RPBE met it. Trends between faces are barely tested. No measured case had a halogen, a precursor or a large ligand, or was on Mo or a silicide. That check is of clean faces. Among spectators only two values were checked, water's binding among O on Ru and CO's barrier to burning among O on Rh (with 0.44 of a layer, against the measured 0.5), and the mean absolute error was 0.18 eV (20% of the mean size) in rev-vdW-DF2, 0.33 (37%) in r²SCAN+rVV10, 0.18 (21%) in optB88-vdW and 0.27 (30%) in RPBE. These are too few for a pass."], "members": [{"member": "none", "rev-vdW-DF2": 0.96, "r²SCAN+rVV10": 1.06, "optB88-vdW": 1.02, "RPBE": 0.96}, {"member": "F*, 8 in the cell, or 7.1 a nm²", "note": "Its own record lists doubts. ", "rev-vdW-DF2": 0.95, "r²SCAN+rVV10": 0.94, "optB88-vdW": 1.03, "RPBE": 0.99}, {"member": "F*, 12 in the cell, or 10.7 a nm²", "note": "Its own record lists doubts. ", "rev-vdW-DF2": 1.13, "r²SCAN+rVV10": 1.14, "optB88-vdW": 1.16, "RPBE": 1.24}], "agreement": {"margin": 0.05, "all methods but RPBE": {"on_each_member's_sign": {"agree": 3, "disagree": 0}, "on_each_pair's_order": {"agree": 2, "disagree": 0, "too_close_to_tell": 1}}, "all methods": {"on_each_member's_sign": {"agree": 3, "disagree": 0}, "on_each_pair's_order": {"agree": 2, "disagree": 0, "too_close_to_tell": 1}}, "r²SCAN+rVV10 against rev-vdW-DF2": {"on_each_member's_sign": {"agree": 3, "disagree": 0}, "on_each_pair's_order": {"agree": 2, "disagree": 0, "too_close_to_tell": 1}, "mean_difference": 0.0333, "mean_absolute_difference_as_percent_of_the_mean_size": 3.9, "mean_absolute_difference_in_changes_between_members_as_percent_of_their_mean_size": 61.1}, "optB88-vdW against rev-vdW-DF2": {"on_each_member's_sign": {"agree": 3, "disagree": 0}, "on_each_pair's_order": {"agree": 2, "disagree": 0, "too_close_to_tell": 1}, "mean_difference": 0.0567, "mean_absolute_difference_as_percent_of_the_mean_size": 5.6, "mean_absolute_difference_in_changes_between_members_as_percent_of_their_mean_size": 27.8}, "RPBE against rev-vdW-DF2": {"on_each_member's_sign": {"agree": 3, "disagree": 0}, "on_each_pair's_order": {"agree": 2, "disagree": 0, "too_close_to_tell": 1}, "mean_difference": 0.05, "mean_absolute_difference_as_percent_of_the_mean_size": 4.9, "mean_absolute_difference_in_changes_between_members_as_percent_of_their_mean_size": 61.1}}}]}